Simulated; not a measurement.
{"formula": "Cs2TaBr4F2", "space_group": "C2/m", "property": "effective masses", "method": {"name": "r²SCAN+rVV10 without spin–orbit coupling or phonons, as the bare bands' conductivity masses, averaged over each edge's carriers at 300 K", "program": "The DFT code and BoltzTraP2 26.3.1"}, "notes": ["A carrier's mass is the harmonic mean over directions.", "The distance to the next band is the least at one k-point, among the states within 0.1 eV of the edge.", "Spin–orbit coupling on its heavy atoms can change the masses markedly.", "The moments are held in their order, which a real crystal may have lost at 300 K. Another order, even of nearly the same energy, can halve or double a heavy mass.", "Values are capped at 50 mₑ. A heavier mass is only rough, and the interpolation's noise can make it far too light.", "The remaining notes are on the crystal's structure and ground state.", "Without a U, the gap in r²SCAN+rVV10 of a compound with moments on an open d shell can be several times too narrow.", "The magnetic orders were compared without spin–orbit coupling, which is strong on Ta, and can change which is lowest.", "r²SCAN+rVV10 can choose the wrong magnetic order, or give one to a crystal that really has none."], "caution": "Some of these results are doubtful; see the notes after them.", "structure": {"cell": {"a": 9.878, "b": 10.715, "c": 7.3, "beta": 132.3}, "sites": [["Cs", "4g", 0, 0.2112, 0], ["Ta", "2c", 0, 0, 0.5], ["Br", "4h", 0, 0.2436, 0.5], ["Br", "4i", 0.2869, 0, 0.9728], ["F", "4i", 0.1475, 0, 0.4183]], "relaxed_in": "r²SCAN+rVV10", "starting_structure": "a calculated one, made by putting other elements into a structure from the Materials Project or the Crystallography Open Database and relaxing it with the learned potential PET-OMat"}, "values": {"electron_mass_mₑ": 20, "electron_masses_by_direction_mₑ": {"along b": 13, "along a": 15, "normal to the ab plane": "over 50"}, "electron_density_of_states_mass_mₑ": 9.9, "effective_density_of_conduction_states_at_300_K_per_cm3": 7.8e+20, "distance_to_the_next_conduction_band_of_its_spin_eV": 0.0, "hole_mass_mₑ": 35, "hole_masses_by_direction_mₑ": {"along b": 23, "normal to the ab plane": 42, "along a": "over 50"}, "hole_density_of_states_mass_mₑ": 12, "effective_density_of_valence_states_at_300_K_per_cm3": 1e+21, "distance_to_the_next_valence_band_of_its_spin_eV": 2.16}, "ground_state": {"method": "r²SCAN+rVV10", "program": "dft", "energy_above_hull_meV_per_atom": 22, "magnetic_order": "antiferromagnetic"}, "notes_on_the_results": {"notes": ["Electrons: 12.7 mₑ along b, 15.2 along a and 290 normal to the ab plane, with a harmonic mean of 20.2. Their density-of-states mass, with all bands and valleys, is 9.89 mₑ. At the edge's own wavevector, the next band of its spin lies 0.09 eV higher. Among the states within 0.1 eV of the edge, that vertical distance falls to zero.", "Holes: 23.0 mₑ along b, 42.3 normal to the ab plane and 55 along a, with a harmonic mean of 35.3. Their density-of-states mass, with all bands and valleys, is 11.7 mₑ. At the edge's own wavevector, the next band of its spin lies 2.47 eV lower. Among the states within 0.1 eV of the edge, that vertical distance falls to about 2.16 eV.", "The magnetic cell is twice as large as the crystal's primitive cell. That folds the bands, so the next band can be the same one, brought from another wavevector."], "on_the_method": {"known_error": "We have no test on magnets or on bands as narrow as its electrons' and holes', whose masses depend strongly on the functional, and whose real carriers often hop as small polarons."}}, "run_times": {"this_property": ["r²SCAN+rVV10 single point with band energies, 4 runs (18 atoms, 64 k-points, spin-polarised): from 41 s (bands at 33 k-points) to 2.4 min (bands at 320 k-points) on 16 vCPUs (Intel Xeon), summing to 6.1 min.", "BoltzTraP2, band interpolation and Boltzmann transport (18 atoms, 12 bands, 95 irreducible k-points): 4 s on 4 vCPUs (AMD EPYC).", "Together these used 98 vCPU-minutes."]}}